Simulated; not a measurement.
{"formula": "Zn3Sb2", "space_group": "C2/m", "property": "surface energy and work function", "of": {"face": "(0 0 1)", "termination": "Zn, with Sb at 1.19 Å beneath it as cut"}, "method": {"name": "r²SCAN+rVV10 on a slab", "program": "our DFT code", "known_error": "In our r²SCAN tests, work functions were 0.2 eV too low on average and up to 0.7 (37 faces of 16 crystals), and five elements' mean surface energies within 21% of measurement; compounds' are untested."}, "notes": ["The surface stress is rough: in our test on one face of a metal, it went from 0.8 to 1.9 N/m with the mesh and the thickness.", "The cut breaks 5.5 Zn–Sb (2.60 Å) bonds per nm², besides 5.5 Zn–Sb (3.32 Å) contacts, for the two new faces together.", "The slab is bare and stoichiometric. A learned potential (PET-OMat) chose its cut and starting positions, from which r²SCAN+rVV10 relaxed it. A reconstruction may have been missed, and no other thickness was tried.", "The values leave out spin–orbit coupling."], "caution": "Some of these results are doubtful; see the notes after them.", "structure": {"cell": {"a": 16.453, "b": 4.404, "c": 7.574, "beta": 115.76}, "sites": [["Zn", "4i", 0.0398, 0, 0.3827], ["Zn", "4i", 0.2109, 0, 0.547], ["Zn", "4i", 0.3622, 0, 0.0239], ["Sb", "4i", 0.1382, 0, 0.8018], ["Sb", "4i", 0.3894, 0, 0.7106]], "relaxed_in": "r²SCAN+rVV10", "starting_structure": "a calculated one from the Open Quantum Materials Database", "slab": {"atoms": 20, "thickness_A": 13.6, "surface_cell": {"a": 4.4, "b": 8.52, "gamma": 75.0}}}, "values": {"surface_energy_J_per_m2": 0.42, "work_function_eV": null, "tensile_surface_stress_averaged_over_directions_N_per_m": 0.8, "outer_atoms_move_out_from_slab_middle_A": {"Zn": -1.52}}, "ground_state": {"method": "r²SCAN+rVV10", "program": "our DFT code", "energy_above_hull_meV_per_atom": 23, "magnetic_order": "none"}, "notes_on_the_results": {"notes": ["The crystal has next to no gap, but the slab has one of 0.26 eV, and its Fermi level is taken at the middle of that. So its levels are unreliable, and aren't given as values.", "Relaxing forms new Zn–Zn bonds of 2.63 Å.", "It moves Zn atoms by up to 1.7 Å, so the values are of a face that has rearranged, and may no longer end as it was cut.", "The remaining notes are on the crystal's structure and ground state.", "Only estimates put some other structures of this formula higher, so one may still be lower. They rest partly on stored DFT results in ABINIT's r²SCAN and our DFT code's r²SCAN, shifted by a fit to the scale of our DFT code's r²SCAN+rVV10, and partly on a structure that a learned potential relaxed, and DFT didn't.", "The ground state's bands, in r²SCAN+rVV10, touch or overlap only slightly, and that functional can close a real gap."]}, "run_times": {"this_property": ["The learned potential PET-OMat, first guess at the structure, which DFT may not use (10 atoms): 9 s on 4 vCPUs (AMD EPYC).", "The learned potential PET-OMat, screening and relaxations of candidate slabs, 3 runs (at most 112 atoms): from 56 s (1 face) to 5.4 min (15 faces) on 16 vCPUs (AMD EPYC), summing to 7.5 min.", "Our DFT code, r²SCAN+rVV10 relaxation in a fixed cell, 4 runs (cell with vacuum): from 29 s (20 atoms, 45 k-points, 6 steps) to 92 s (30 atoms, 25 k-points, 11 steps) on 16 vCPUs (AMD EPYC), summing to 3.4 min.", "Our DFT code, r²SCAN+rVV10 single point, 7 runs: from 30 s (10 atoms, 896 k-points) to 56 s (30 atoms, 56 k-points, cell with vacuum) on 16 vCPUs (AMD EPYC), summing to 4.5 min.", "Our DFT code, r²SCAN+rVV10 single point with band energies, 2 runs (cell with vacuum): 60 s (20 atoms, 91 k-points, bands at 32 k-points) and 74 s (30 atoms, 56 k-points, bands at 20 k-points) on 16 vCPUs (AMD EPYC).", "Together these used 4.7 vCPU-hours.", "These runs were for 4 cuts of its faces together."]}}